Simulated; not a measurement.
{"formula": "CuTeF6", "space_group": "P-1", "property": "magnetic ordering temperature, exchange couplings and magnons", "method": {"name": "r²SCAN+U (U = 3 eV on Cu) fit to collinear orders' energies, with a classical Monte Carlo", "program": "The DFT code and UppASD 6.0.2", "known_error": "Our tests had too few crystals with such spins to give its error."}, "notes": ["These values belong to the calculated collinear order, which may well not be the real one, and another order would have others.", "The couplings are from the energies of collinear orders, with the relaxed crystal held. 17 runs were made, in cells of up to 32 atoms. The k-meshes have 24 to 48 points.", "The Curie–Weiss temperature is much rougher than an ordering temperature, and can have the wrong sign where couplings compete.", "With the same couplings, quantum spins S would have mean-field and Curie–Weiss temperatures (S + 1)/S times as large as these classical ones.", "With a U the couplings and magnons may still be too strong. Classical spins order too low, which can hide that in the temperature.", "The values leave out spin–orbit coupling.", "The remaining notes are on the crystal's structure and ground state.", "In our tests on five chlorides and bromides, the gap in r²SCAN with a U was up to 1.5 eV too narrow. We have tested no fluoride, whose gap may be several eV too narrow.", "r²SCAN+U can choose the wrong magnetic order, or give one to a crystal that really has none.", "With a U, an order of the d orbitals can distort a crystal far more than it really does."], "caution": "Some of these results are doubtful; see the notes after them.", "structure": {"cell": {"a": 5.148, "b": 5.26, "c": 5.567, "alpha": 63.21, "beta": 64.65, "gamma": 60.94}, "sites": [["Cu", "1a", 0, 0, 0], ["Te", "1h", 0.5, 0.5, 0.5], ["F", "2i", 0.1182, 0.3804, 0.7508], ["F", "2i", 0.2352, 0.8931, 0.2405], ["F", "2i", 0.3893, 0.7528, 0.7479]], "relaxed_in": "r²SCAN+U (U = 3 eV on Cu)", "starting_structure": "a calculated one from the Open Quantum Materials Database"}, "values": {"neel_temperature_K": null}, "ground_state": {"method": "r²SCAN+U", "program": "dft", "energy_above_hull_meV_per_atom": 119, "magnetic_order": "antiferromagnetic"}, "notes_on_the_results": {"notes": ["Without a U, this fit gave KCuF₃ five times its measured temperature, so with spins on Cu none of the figures below is given as a value.", "They are fitted to E = −Σ J e·e over pairs of unit vectors, so a positive J favours parallel spins. There are 7 couplings, out to 7.6 Å, which take in those of longer bonds. The fit misses the energies by 0.02 meV per spin, where those energies span 5.6 meV per spin. The spins are Cu 1.0 μB, by the orders' net moments.", "The chief couplings in meV, each with the first atom's number of such neighbours and how their spins lie: Cu–Cu −0.74 (2 at 5.15 Å, opposed), −0.23 (2 at 5.26 Å, opposed), −0.51 (2 at 5.28 Å, parallel), −0.30 (2 at 5.57 Å, opposed), −0.33 (2 at 5.68 Å, parallel), −0.03 (2 at 5.74 Å, parallel), −1.54 (2 at 7.55 Å, opposed).", "All of one atom's couplings add up to: Cu +3.89 meV. In such a sum each counts as positive where it favours this order. In the model, parallel spins lie 5.6 meV per spin above this order, with the structure held.", "Cooled in UppASD, the model ends in a spiral or canted state, 0.08 meV per spin below this order. That gain is 4.1% of the cooled state's energy. In that state the Cu–Cu pairs at 5.28 Å that are parallel in this order have a mean cosine of −0.22, and the Cu–Cu pairs at 5.57 Å that are opposed in this order have a mean cosine of +0.16.", "In a classical Monte Carlo (UppASD) the cooled state orders at 6.8 K, against 16 K in mean field. That state isn't the collinear order that was calculated. The Curie–Weiss temperature is −28 K for these classical spins.", "The remaining notes are on the crystal's structure and ground state.", "The crystal's relaxation began in space group R-3 with 8 atoms in the primitive cell, and didn't keep that symmetry."]}, "run_times": {"this_property": ["r²SCAN+U single point, 17 runs (spin-polarised): from 7 s (16 atoms, 48 k-points) to 31 s (32 atoms, 24 k-points) on 16 vCPUs, summing to 3.9 min.", "UppASD, classical Heisenberg Monte Carlo temperature scan with the model's ground state (2 spins and 14 couplings per cell, supercells of some thousands of spins): 2.4 min on 16 vCPUs (Intel Xeon).", "Together these used 1.7 vCPU-hours."]}}